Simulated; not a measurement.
{"formula": "NiCo2AsO6", "space_group": "R3", "property": "refractive index and optical absorption", "method": {"name": "r²SCAN+U by independent particles, moved to HSE06's gap, without excitons, local fields, phonons or spin–orbit coupling", "program": "dft", "known_error": "We have no test on magnets, and in our tests on 54 other crystals with direct gaps over 1.2 eV, it missed the refractive index measured below the gap by 3% on average."}, "notes": ["In a magnet one shift for all transitions is crude, and those within an ion's own shell, which colour many such crystals, are missing.", "The onsets share the error of HSE06's gap. In our tests on 44 magnetic insulators of 3d metals, HSE06 missed the measured gap, mostly an edge of absorption, by 0.7 eV on average, and was usually too wide.", "The remaining notes are on the crystal's structure and ground state.", "In our tests on oxides, the gap in r²SCAN with a U missed measured ones by 0.5 eV on average, and was about as often too wide as too narrow.", "r²SCAN+U can choose the wrong magnetic order, or give one to a crystal that really has none."], "values": {"refractive_index_at_long_wavelengths": 2.17, "electronic_permittivity": 4.73, "refractive_index_at_589_nm": 2.25, "refractive_index_at_589_nm_by_polarisation": {"across c": 2.27, "along c": 2.2}, "birefringence_at_long_wavelengths": 0.058, "birefringence_at_589_nm": 0.067, "abbe_number": 21, "onset_of_direct_absorption_at_1_per_μm_eV": 4.01, "onset_above_band_gap_eV": 0.01, "onset_of_direct_absorption_at_10_per_μm_eV": 4.04, "direct_absorption_at_589_nm_per_μm": 0, "efficiency_of_an_ideal_solar_cell_0.5_μm_thick_by_direct_absorption_percent": 0.0}, "structure": {"cell": {"a": 4.903, "c": 13.697}, "sites": [["Ni", "3a", 0, 0, 0], ["Co", "3a", 0, 0, 0.1985], ["Co", "3a", 0, 0, 0.721], ["As", "3a", 0, 0, 0.5173], ["O", "9b", 0.006, 0.375, 0.7815], ["O", "9b", 0.0401, 0.6813, 0.2666]], "relaxed_in": "r²SCAN+U (U = 2.4 eV on Ni and 2.3 eV on Co)", "starting_structure": "a calculated one from the Alexandria database"}, "ground_state": {"method": "r²SCAN+U", "program": "dft", "energy_above_hull_meV_per_atom": 41, "magnetic_order": "antiferromagnetic"}, "notes_on_the_results": {"notes": ["Every transition is moved up by 1.15 eV, which makes the least direct gap 4.01 eV, as in HSE06. That is also its band gap, to within 0.02 eV.", "The transition across r²SCAN+U's least direct gap is weak: its Kane energy 2|p|²/m is 0.09 eV, as a mean over polarisations (0.08 across c and 0.10 along c). No transition at that point up to 3.0 eV higher has a mean Kane energy of 1 eV. But absorption is strong just above that gap, so the transition across the least direct gap doesn't describe the edge.", "Up to 11 eV, the mean ε₂, smoothed by 0.1 eV, has peaks of 3.4 at 4.4 eV, 3.8 at 4.9 eV and 5.1 at 6.9 eV."]}, "run_times": {"this_property": ["HSE06 single point with band energies (20 atoms, 49 k-points, bands at 7 k-points, spin-polarised): 1.8 min on 16 vCPUs (AMD EPYC).", "r²SCAN+U single point with independent-particle optics (20 atoms, 256 k-points, 181 bands, k·p interpolation between the k-points, spin-polarised): 95 s on 16 vCPUs (AMD EPYC).", "r²SCAN+U single point with independent-particle optics (20 atoms, 256 k-points, 1 k-point for the optics, 59 empty bands, spin-polarised): 2.1 min on 16 vCPUs (AMD EPYC).", "Together these used 88 vCPU-minutes."]}}